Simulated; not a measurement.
{"formula": "Fe5Co3", "space_group": "Im-3m", "property": "phonon spectrum", "method": {"name": "harmonic phonons by finite displacements in r²SCAN", "program": "The DFT code for the forces and phonopy 4.13 for the interpolation, with our own scripts for the force constants and sums", "known_error": "In our tests on crystals that r²SCAN makes magnetic metals, the highest optical frequency at Γ, without any longitudinal shift, was typically 4% from the measured one and at worst 19% (12 crystals), but it gave a stable ferromagnet (hcp Co) a large imaginary mode in two programs."}, "notes": ["The force constants are from frozen waves at 5 distinct wavevectors, on a superlattice that is at least 11 Å across.", "The electrons are smeared by 0.15 eV, which weakens any anomaly that comes from the Fermi surface.", "The sums over the modes are given whether or not the crystal survives to each temperature, and leave out anharmonicity, thermal expansion, the electrons' part and the spins' part.", "The k-points can move a metal's low modes far: in our tests a denser mesh raised one by half in one metal, and made a large imaginary one real in another.", "An instability that the Fermi surface causes between the calculated wavevectors could be missed, as could a weak one to a uniform strain.", "The Debye temperature is that of a Debye spectrum with the same mean frequency, and can lie far from the usual one, which rests on the sound waves.", "The dispersion's lines are in the reciprocal axes of the conventional cell, and run from Γ up to the wave that doubles the primitive cell. A point with * is interpolated, which is least sure for the lowest branches, and can make a real mode imaginary.", "The remaining notes are on the crystal's structure and ground state.", "r²SCAN can give a metal moments that are too large, or that the real one lacks, and can choose the wrong order."], "structure": {"cell": {"a": 5.672}, "sites": [["Fe", "2a", 0, 0, 0], ["Fe", "8c", 0.25, 0.25, 0.25], ["Co", "6b", 0, 0.5, 0.5]], "relaxed_in": "r²SCAN", "starting_structure": "a calculated one from the Materials Project"}, "values": {"has_imaginary_modes": false, "highest_frequency_cm-1": 325, "optical_frequencies_at_gamma_cm-1": [189, 189, 189, 190, 190, 190, 199, 199, 214, 214, 214, 228, 289, 289, 289, 316, 316, 316, 325, 325, 325], "frequencies_at_zone_boundary_cm-1": {"N": [128, 129, 156, 158, 198, 202, 206, 209, 238, 239, 242, 243, 244, 247, 249, 259, 274, 281, 286, 294, 295, 300, 300, 313], "H": [211, 211, 211, 217, 217, 217, 217, 217, 217, 219, 219, 219, 256, 256, 256, 261, 261, 261, 280, 280, 280, 292, 304, 304]}, "dispersion_cm-1": {"(ζ, 0, 0)": {"ζ = 0": [0, 0, 0, 189, 189, 189, 190, 190, 190, 199, 199, 214, 214, 214, 228, 289, 289, 289, 316, 316, 316, 325, 325, 325], "ζ = 1/4*": [62, 62, 91, 193, 193, 195, 196, 197, 197, 202, 208, 214, 214, 223, 228, 284, 284, 300, 310, 310, 313, 319, 319, 320], "ζ = 1/2": [121, 121, 172, 203, 203, 206, 208, 209, 214, 214, 217, 217, 217, 237, 242, 269, 269, 296, 296, 304, 304, 307, 307, 320], "ζ = 3/4*": [174, 174, 211, 213, 213, 214, 214, 216, 216, 217, 237, 237, 237, 247, 247, 251, 257, 278, 278, 287, 287, 298, 304, 319], "ζ = 1": [211, 211, 211, 217, 217, 217, 217, 217, 217, 219, 219, 219, 256, 256, 256, 261, 261, 261, 280, 280, 280, 292, 304, 304]}, "(ζ, ζ, 0)": {"ζ = 0": [0, 0, 0, 189, 189, 189, 190, 190, 190, 199, 199, 214, 214, 214, 228, 289, 289, 289, 316, 316, 316, 325, 325, 325], "ζ = 1/8*": [37, 44, 69, 185, 192, 192, 192, 193, 199, 201, 204, 214, 216, 217, 228, 286, 290, 291, 313, 313, 314, 321, 322, 323], "ζ = 1/4*": [71, 86, 135, 172, 195, 197, 198, 198, 202, 218, 221, 223, 224, 225, 232, 279, 294, 294, 303, 305, 308, 311, 314, 319], "ζ = 3/8*": [102, 124, 153, 182, 193, 197, 201, 204, 207, 235, 235, 236, 237, 240, 250, 268, 280, 292, 293, 297, 300, 300, 304, 315], "ζ = 1/2": [128, 129, 156, 158, 198, 202, 206, 209, 238, 239, 242, 243, 244, 247, 249, 259, 274, 281, 286, 294, 295, 300, 300, 313]}, "(ζ, ζ, ζ)": {"ζ = 0": [0, 0, 0, 189, 189, 189, 190, 190, 190, 199, 199, 214, 214, 214, 228, 289, 289, 289, 316, 316, 316, 325, 325, 325], "ζ = 1/4*": [94, 94, 162, 182, 182, 182, 205, 205, 211, 215, 215, 221, 239, 239, 245, 287, 289, 289, 298, 298, 301, 305, 314, 314], "ζ = 1/2": [175, 175, 175, 176, 176, 176, 177, 177, 242, 242, 242, 245, 262, 262, 262, 263, 282, 282, 282, 289, 289, 293, 293, 293], "ζ = 3/4*": [164, 164, 165, 186, 186, 186, 221, 231, 231, 238, 238, 242, 251, 257, 257, 258, 262, 262, 278, 278, 283, 311, 311, 312], "ζ = 1": [211, 211, 211, 217, 217, 217, 217, 217, 217, 219, 219, 219, 256, 256, 256, 261, 261, 261, 280, 280, 280, 292, 304, 304]}}, "density_of_states": {"bin_width_cm-1": 20, "percent_of_modes": [0, 0, 0, 1, 1, 1, 2, 4, 5, 9, 14, 14, 11, 10, 13, 14, 1]}, "mean_frequency_cm-1": 237, "mean_frequency_by_element_cm-1": {"Fe": 239, "Co": 232}, "debye_temperature_of_the_mean_frequency_K": 454, "widest_gap_cm-1": 0, "zero_point_energy_meV_per_atom": 44.0, "vibrational_free_energy_meV_per_atom": {"50 K": 44, "100 K": 43, "200 K": 32, "298 K": 12, "600 K": -91, "1000 K": -286}, "vibrational_entropy_J_per_K_mol_atoms": {"50 K": 0.6, "100 K": 4.7, "200 K": 15.4, "298 K": 23.9, "600 K": 40.3, "1000 K": 52.8}, "isochoric_heat_capacity_J_per_K_mol_atoms": {"50 K": 2.2, "100 K": 10.6, "200 K": 19.6, "298 K": 22.3, "600 K": 24.3, "1000 K": 24.7}, "isochoric_specific_heat_at_298_K_J_per_g_K": 0.391, "mean_on_site_force_constant_N_per_m": {"Fe": 199, "Co": 196}, "rms_displacement_along_one_axis_at_298_K_Å": {"Fe": 0.058, "Co": 0.058}, "rms_displacement_along_one_axis_at_0_K_Å": {"Fe": 0.037, "Co": 0.037}}, "ground_state": {"method": "r²SCAN", "program": "dft", "energy_above_hull_meV_per_atom": 0, "magnetic_order": "ferromagnetic"}, "notes_on_the_results": {"notes": ["The zone's boundary is listed only where a wave doubles the cell. The softest mode there has 76% of its kinetic energy on Fe and 24% on Co, and moves the atoms mostly across the wavevector.", "The spectrum has no gap wider than 6 cm⁻¹.", "The forces are those of its calculated ferromagnetic order at 0 K."]}, "run_times": {"this_property": ["r²SCAN single point (8 atoms, 864 k-points, spin-polarised): 33 s on 4 vCPUs (Intel Xeon).", "r²SCAN single point, 13 runs (spin-polarised): from 60 s (8 atoms, 864 k-points) to 21 min (32 atoms, 216 k-points) on 16 vCPUs (Intel Xeon), summing to 74 min.", "phonopy, phonon spectrum and thermal properties from given force constants (8 atoms): 2 s on 4 vCPUs (AMD EPYC).", "phonopy, phonon density of states from given force constants (8 atoms): 2 s on 4 vCPUs (AMD EPYC).", "phonopy, phonon dispersion from given force constants (8 atoms): 2 s on 4 vCPUs (AMD EPYC).", "Together these used 20 vCPU-hours."]}}